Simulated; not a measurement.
{"formula": "Yb3Rh2H12", "space_group": "P-3m1", "property": "orbital make-up of the electronic states", "method": {"name": "r²SCAN, with Löwdin's projections of the states", "program": "our DFT code", "known_error": "In our tests on 61 crystals, our DFT code and VASP agreed within 0.05 eV on a centre and 1 point on a share nine times in ten, but another choice of orbitals often changes a share by 10 to 60% of itself, and typically moves a centre by 0.1 eV, or by 0.3 for an early metal's d and 0.7 for a metal's p."}, "notes": ["Our DFT code projects the states on free atoms' orbitals, made orthogonal by Löwdin's method, and our own script averages over energy, so counts and shares are approximate.", "A shell's centre is the mean energy of the middle 80% of its filled states, over all its element's atoms, and its marks are the means around their 10% and 90% points. Its count includes its share of the bonds, so a formally empty shell has one too.", "Energies are from the valence-band top, and states are counted down to −12 eV, or −17 for Yb 5d. A shell may have gaps between its marks, so its centre is a mean and needn't be a level. Weight in a distant band can pull a mark far out, and the centre too.", "The shares of the highest filled and the lowest empty state are means over any states that are degenerate with them. Those within 0.3 eV can differ, since a flatter band nearby can outweigh that state.", "The rest of the states lies in shells that aren't named, such as most elements' outer s, or in no orbital, as between the atoms. Most metals' empty p shells aren't projected on, so their neighbours' counts and shares take in part of that weight.", "The d shell of Yb is wide enough to take in part of the neighbours' states, so its weight in the filled states can be too high.", "These states are calculated without spin–orbit coupling, which would split Yb 4f, and could mix or swap the make-up of the band edges.", "The remaining notes are on the crystal's structure and ground state.", "r²SCAN binds trivalent Yb too weakly, by about 0.6 eV for each Yb atom beyond its usual error, and divalent YbCl₂ by 0.4, in our tests against measurement.", "r²SCAN puts ytterbium's filled 4f states too high, so the real gap may be much wider than r²SCAN's."], "structure": {"cell": {"a": 4.832, "c": 8.121}, "sites": [["Yb", "1a", 0, 0, 0], ["Yb", "2d", "1/3", "2/3", 0.364], ["Rh", "2d", "1/3", "2/3", 0.7472], ["H", "6i", 0.1715, 0.8285, 0.6269], ["H", "6i", 0.4936, 0.5064, 0.8675]], "relaxed_in": "r²SCAN", "starting_structure": "a guess, made by putting other elements into another crystal's structure, and relaxing or resizing it with learned potentials"}, "values": {"filled_shells": {"Yb 5d": {"electrons_per_atom": 1.5, "centre_eV": -5.26, "lower_mark_eV": -7.8, "upper_mark_eV": -2.9}, "Yb 4f": {"electrons_per_atom": 13.8, "centre_eV": -0.1, "lower_mark_eV": -0.2, "upper_mark_eV": 0.0}, "Rh 4d": {"electrons_per_atom": 8.2, "centre_eV": -4.6, "lower_mark_eV": -7.3, "upper_mark_eV": -3.5}, "H 1s": {"electrons_per_atom": 1.1, "centre_eV": -5.56, "lower_mark_eV": -8.0, "upper_mark_eV": -3.6}}, "shares_within_0.3_eV_of_the_valence_band_top_percent": {"Yb 4f": 98, "Rh 4d": 1, "Yb 5d": 1}, "shares_within_0.3_eV_of_the_conduction_band_bottom_percent": {"Yb 5d": 29, "Yb 4f": 29, "Rh 4d": 25, "H 1s": 12, "the rest": 4}, "shares_of_the_highest_filled_state_percent": {"Yb 4f": 98, "H 1s": 1, "Yb 5d": 1, "Rh 4d": 1}, "shares_of_the_lowest_empty_state_percent": {"Yb 4f": 54, "Rh 4d": 19, "Yb 5d": 19, "H 1s": 7, "the rest": 1}}, "ground_state": {"method": "r²SCAN", "program": "our DFT code", "energy_above_hull_meV_per_atom": 0, "magnetic_order": "none"}, "notes_on_the_results": {"notes": ["The remaining notes are on the crystal's structure and ground state.", "Spin–orbit coupling takes the ground state's density of states at the Fermi level from 0.00 to 2.53 per eV per atom."]}, "run_times": {"this_property": ["Our DFT code, r²SCAN single point with density of states (17 atoms, 405 k-points, 1,183-point k-mesh for the density of states): 17 s on 16 vCPUs (Intel Xeon)."]}}